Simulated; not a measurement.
{"formula": "La3Zn2Ga9", "space_group": "Immm", "property": "electric field gradients and quadrupole couplings", "method": {"name": "r²SCAN", "program": "dft", "known_error": "In our tests on 74 crystals, 83 quadrupole couplings of various elements lay typically 10% from the measured ones, and within 25% four times in five, though small ones can be far off."}, "notes": ["The gradients are for atoms at rest. Vzz is the tensor's principal value of largest size. A coupling is the size of eQVzz/h, for the isotope's tabulated quadrupole moment Q (Stone, IAEA, INDC(NDS)-0833, 2021). A site's number counts its element's sites in the structure's order."], "caution": "Some of these results are doubtful; see the notes after them.", "values": {"sites": {"La1": {"Vzz_1e21_V_per_m2": 1.99, "asymmetry": 0.23, "isotope": "139La", "quadrupole_coupling_size_MHz": 9.91, "highest_NQR_line_MHz": 2.11}, "La2": {"Vzz_1e21_V_per_m2": 5.24, "asymmetry": 0.01, "isotope": "139La", "quadrupole_coupling_size_MHz": 26.1, "highest_NQR_line_MHz": 5.59}, "Zn": {"Vzz_1e21_V_per_m2": -2.31, "asymmetry": 0.52, "isotope": "67Zn", "quadrupole_coupling_size_MHz": 6.8, "highest_NQR_line_MHz": 1.95}, "Ga1": {"Vzz_1e21_V_per_m2": 6.25, "asymmetry": 0.15, "Vzz_axis": "along b", "isotope": "69Ga", "quadrupole_coupling_size_MHz": 25.8, "highest_NQR_line_MHz": 13.0}, "Ga2": {"Vzz_1e21_V_per_m2": 4.91, "asymmetry": 0.85, "Vzz_axis": "at 78° to its shortest bond (to Ga)", "isotope": "69Ga", "quadrupole_coupling_size_MHz": 20.3, "highest_NQR_line_MHz": 11.3}, "Ga3": {"Vzz_1e21_V_per_m2": 2.5, "asymmetry": 0.31, "Vzz_axis": "along b (towards a neighbouring Ga)", "isotope": "69Ga", "quadrupole_coupling_size_MHz": 10.3, "highest_NQR_line_MHz": 5.24}}}, "structure": {"cell": {"a": 4.341, "b": 10.046, "c": 12.959}, "sites": [["La", "2a", 0, 0, 0], ["La", "4i", 0, 0, 0.3204], ["Zn", "4h", 0, 0.2237, 0.5], ["Ga", "2d", 0.5, 0, 0.5], ["Ga", "8l", 0, 0.272, 0.1413], ["Ga", "8l", 0, 0.3699, 0.3362]], "relaxed_in": "r²SCAN", "starting_structure": "a calculated one from the Alexandria database"}, "ground_state": {"method": "r²SCAN", "program": "dft", "energy_above_hull_meV_per_atom": 61, "magnetic_order": "none"}, "notes_on_the_results": {"notes": ["At Ga3, a coarser mesh of k-points changes the gradient by 6%.", "By Löwdin's projections, Ga1's p orbital along the axis of Vzz holds 0.62 electrons, and the two across it 0.76 each on average; Ga2's p orbital along the axis of Vzz holds 0.69 electrons, and the two across it 0.76 each on average; Ga3's p orbital along the axis of Vzz holds 0.73 electrons, and the two across it 0.79 each on average. These counts move charge from anions to cations, so they compare only between sites with like neighbours, and to about 0.03 electron. In our tests an imbalance of under 0.2 electron followed the gradient poorly.", "At La1, La2 and Zn, a coarser mesh of k-points may change the gradient by up to a quarter, or by 0.04 × 10²¹ V/m² where it is small.", "Where the asymmetry is near 1, Vzz's sign and axis say little."]}, "run_times": {"this_property": ["r²SCAN single point with electric field gradients, 2 runs (14 atoms): 14 s (324 k-points) and 21 s (675 k-points) on 16 vCPUs (AMD EPYC).", "r²SCAN single point (14 atoms, 324 k-points): 19 s on 16 vCPUs (AMD EPYC).", "Together these used 14 vCPU-minutes."]}}